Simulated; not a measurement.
{"formula": "Bi2GeO5", "space_group": "Pnma", "property": "dielectric response", "method": {"name": "r²SCAN perturbation theory, at 0 K", "program": "dft", "known_error": "In our tests of r²SCAN on salts of Pb or Bi, without spin–orbit coupling, the static permittivity was typically 17% from the measured one and up to 68% (12 crystals), and no electronic permittivity under 10 was compared with a measurement."}, "notes": ["The indices and the reflectance, at normal incidence, hold well below the gap and above the vibrations, and the polarisability is by Clausius and Mossotti's relation. A single permittivity is a mean over directions, and the single index and the reflectance follow from the mean electronic permittivity. The principal indices are listed lowest first, and the birefringence is their spread.", "Tensors have x along a and y in the plane of a and b, and a Born tensor is that of the atom at its site's listed position, with a row for each direction of the field. An element's sites are numbered in the structure's order.", "The listed frequencies are harmonic, at Γ and transverse, with each degenerate set given once. Stability away from Γ wasn't calculated.", "The remaining notes are on the crystal's structure and ground state.", "A real form can lie above another if it is made at high pressure or temperature. DFT can also misrank two forms, as r²SCAN puts rutile above anatase, and hcp Co above bcc.", "With spin–orbit coupling a gap in r²SCAN is usually too narrow, so it needn't be nearer the real one than the gap without."], "caution": "Some of these results are doubtful; see the notes after them.", "structure": {"cell": {"a": 11.172, "b": 3.924, "c": 10.954}, "sites": [["Bi", "4c", 0.0678, 0.25, 0.2123], ["Bi", "4c", 0.1425, 0.25, 0.5448], ["Ge", "4c", 0.2124, 0.25, 0.8569], ["O", "4c", 0.0091, 0.25, 0.3963], ["O", "4c", 0.0636, 0.25, 0.8098], ["O", "4c", 0.2549, 0.25, 0.0148], ["O", "4c", 0.2611, 0.25, 0.369], ["O", "4c", 0.3199, 0.25, 0.7363]], "relaxed_in": "r²SCAN", "starting_structure": "a calculated one from the Materials Project"}, "values": {"static_permittivity": 39.0, "electronic_permittivity": 4.77, "ionic_permittivity": 34.2, "refractive_index": 2.18, "principal_refractive_indices": [2.103, 2.151, 2.295], "birefringence": 0.193, "reflectance_below_the_gap": 0.138, "electronic_polarisability_Å3_per_formula_unit": 16.0, "static_permittivity_tensor": [[20.1, 0, 0], [0, 82.2, 0], [0, 0, 14.7]], "electronic_permittivity_tensor": [[4.63, 0, 0], [0, 5.27, 0], [0, 0, 4.42]], "born_charges_e": [{"site": "Bi1", "mean": 4.36, "tensor": [[4.07, 0, -0.07], [0, 5.65, 0], [-0.39, 0, 3.37]]}, {"site": "Bi2", "mean": 4.26, "tensor": [[4.01, 0, 0.08], [0, 4.92, 0], [-0.13, 0, 3.85]]}, {"site": "Ge", "mean": 3.86, "tensor": [[3.82, 0, 0.49], [0, 4.32, 0], [0.88, 0, 3.45]]}, {"site": "O1", "mean": -2.43, "tensor": [[-2.29, 0, -0.1], [0, -1.87, 0], [0.19, 0, -3.13]]}, {"site": "O2", "mean": -2.54, "tensor": [[-3.23, 0, -0.47], [0, -2.73, 0], [-0.7, 0, -1.65]]}, {"site": "O3", "mean": -2.43, "tensor": [[-1.77, 0, -0.26], [0, -3.45, 0], [-0.14, 0, -2.08]]}, {"site": "O4", "mean": -2.55, "tensor": [[-2.06, 0, 0.4], [0, -3.59, 0], [0.64, 0, -1.98]]}, {"site": "O5", "mean": -2.54, "tensor": [[-2.54, 0, 0.19], [0, -3.26, 0], [-0.13, 0, -1.82]]}], "infrared_active_frequencies_cm-1": [43, 53, 57, 58, 83, 88, 94, 103, 130, 140, 155, 165, 170, 178, 200, 215, 239, 243, 264, 276, 348, 356, 361, 381, 393, 442, 463, 467, 501, 527, 609, 671, 672, 698, 709, 781, 796], "permittivity_that_each_adds": [4.44, 0.91, 0.06, 0.08, 3.83, 0.61, 0.15, 1.28, 0.39, 0.03, 17.1, 2.11, 0.36, 0.0, 0.1, 0.2, 0.53, 0.14, 0.0, 0.02, 0.61, 0.08, 0.03, 0.01, 0.49, 0.0, 0.0, 0.0, 0.26, 0.0, 0.0, 0.23, 0.1, 0.0, 0.03, 0.05, 0.0], "other_optical_frequencies_cm-1": [27, 28, 34, 41, 42, 51, 56, 57, 64, 69, 80, 81, 81, 85, 86, 104, 114, 126, 139, 141, 165, 177, 180, 189, 191, 197, 228, 230, 235, 255, 259, 275, 277, 293, 296, 365, 369, 376, 390, 398, 419, 439, 444, 447, 458, 537, 550, 609, 611, 612, 670, 679, 694, 717, 767, 794], "highest_polar_longitudinal_frequency_cm-1": 807}, "ground_state": {"method": "r²SCAN", "program": "dft", "energy_above_hull_meV_per_atom": 52, "magnetic_order": "none"}, "notes_on_the_results": {"notes": ["The k-mesh may be coarse for the vibrations. It wasn't refined further, since a small error in their forces would change the static permittivity by under 4%.", "Of the 34.2 that the ions add to the mean permittivity, 17.1 comes from the vibration at 155 cm⁻¹ (kinetic energy 83% O and 15% Bi), 4.44 from that at 43 cm⁻¹ (86% Bi and 10% Ge) and 3.83 from that at 83 cm⁻¹ (75% Ge and 24% Bi). The polar vibrations' mean frequency, weighted by what each adds and taken over inverse squares, is 88 cm⁻¹.", "The lowest optical vibration's kinetic energy is 91% Bi, and the highest one's 84% O and 16% Ge.", "The structure's symmetry forbids piezoelectricity.", "The remaining notes are on the crystal's structure and ground state.", "Another structure of this formula, one from the Materials Project in space group Cmc2_1, lies 44 meV per atom below the crystal.", "The ground state's band edges weren't searched for again with spin–orbit coupling, so its gap with that may be too wide.", "Without spin–orbit coupling, a wide gap in r²SCAN of an oxide of Bi is typically within about 10% of the measured edge of absorption."]}, "run_times": {"this_property": ["r²SCAN DFPT Γ-point phonons, permittivity and Born charges with their ground state (32 atoms, 20 k-points, further k-points of its own for the field's response): 4.3 min on 16 vCPUs (Intel Xeon)."]}}